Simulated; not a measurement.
{"material": "amorphous SiO₂/largely crystalline HfO₂ with an oxide layer of 50% B and 50% Sr", "family": "dipole layers between amorphous silica and largely crystalline hafnia", "design": {"dopant": "B", "codopant": "Sr", "share": 50}, "added_cations_1e14_per_cm2": {"B": 3.63, "Sr": 3.63}, "method": "Learned potentials made this structure. NEP89 quenched the two films, and PET-MAD relaxed them, and then, with every mass set to 25 u, melted the middle of the stack at 5000 K, held it at 3200 K for 4.5 ps, cooled it to 1400 K in 9 ps and then to 100 K, and relaxed it. r²SCAN at 500 eV (PAW, Γ point, dipole correction) then relaxed it for up to 12 steps, towards 0.12 eV/Å. Atoms tagged 0 stayed where the potentials put them, and those tagged 2 moved as one body. The undoped stacks' and crystalline oxides' values were calculated beforehand in the DFT code, with the same PAW files. A threshold shift is the vacuum step of a blank, which is the same stack with a layer of HfO₂, less this stack's.", "check_against_measurements": "This method missed its check: for six elements, differences between mean shifts were 0.32 V off, where 0.25 was allowed and predicting no change gives 0.44. That supports a large change's direction, and not its size. The other quantities are unchecked. No measured shift was compared for B. Measured with Sr alone, in other stacks: the most negative of five caps of unknown dose (Kirsch et al., Applied Physics Letters, 2008), whose shifts were 0.25 to 0.6 V in size (Sivasubramani et al., VLSI Symposium 2007).", "limits": "There is no silicon channel, gate metal or fixed charge, and the layer was put at the interface by hand. The potentials have no explicit long-range electrostatics. PET-MAD's energies favour large dipoles more than r²SCAN's do, so it probably exaggerates differences between layers. The slab's free faces can set its gap. The melt's height is fixed by an assumed volume for each oxide, which the added thickness mostly repeats.", "note": "This is one small glass. Its step scatters from glass to glass by 0.6 to 1.2 V, depending on the layer, so only the mean of many is a prediction. A state's shares are as the DFT code divides it among the atoms, and another division would give other shares.", "zero_of_the_shifts": "The blank only adds HfO₂ to HfO₂, which should shift nothing, yet its vacuum step lies 0.26 ± 0.05 V from that of the stack with no layer, for an unknown cause. So the zero of these shifts is unsure by about that much, and those from the blank were mostly more negative than the measured ones.", "threshold_shift_of_all_cells_V": {"mean": -0.779, "standard_error": 0.09, "cells": 127, "mean_from_the_stack_with_no_layer": -0.516}, "r2SCAN": {"vacuum_step_hafnia_less_silica_eV": 0.231, "slab_gap_eV": 3.873, "highest_filled_state_shares": {"Si": 0.0, "O": 0.95, "Hf": 0.04, "B": 0.0, "Sr": 0.0}, "lowest_empty_state_shares": {"Si": 0.19, "O": 0.65, "Hf": 0.05, "B": 0.02, "Sr": 0.08}, "threshold_shift_V": -2.026, "largest_force_left_eV_per_angstrom": 0.35, "dopants": {"B": {"effective_coordination_number": 2.7, "oxygen_bond_angstrom": 1.347, "share_of_its_oxygens_on_Si": 0.36, "share_of_its_oxygens_on_Hf": 0.55}, "Sr": {"effective_coordination_number": 5.18, "oxygen_bond_angstrom": 2.549, "share_of_its_oxygens_on_Si": 0.58, "share_of_its_oxygens_on_Hf": 0.46}}, "Si_O_Si_bridges": 42, "oxygens_on_one_Si": 12, "O_O_bonds": 0}, "structure_from_the_learned_potentials": {"cell_angstrom": [10.5, 10.5, 29.0], "elements": "Si O O Si O O Si O O O O O O O O O O O Si Si O Si O O O O Si Si O O Si O O Si Si O Si O Si Si O O O O Si Si O O O O O O O Si Si O O O Si Si Si O O Si O O O Si O O O Si O O O O Hf O O O O Hf O O O O Hf O O O O O O Hf O Hf O O Hf O O O O Hf Hf Hf Hf Hf O Hf Hf Hf Hf O Hf Hf Hf O Hf O O O O Hf O Hf O O O O O O O O O O Hf O O Hf O Hf O O B O O B Sr Sr B O Sr Sr O O O O O B O O", "tags": "001001101000110110010000100110111011001001111000011011011100100101110101111211211112112222121222212212221121211121221122111221112212122211222112111111111111111111", "positions_angstrom": [[9.808, 4.388, 6.1], [6.827, 3.411, 7.894], [9.908, 6.694, 12.109], [0.954, 9.727, 6.547], [6.502, 7.398, 5.551], [4.782, 6.159, 9.843], [3.68, 4.949, 9.504], [2.878, 5.903, 8.456], [8.658, 7.574, 9.892], [0.759, 0.532, 5.562], [5.803, 4.938, 6.103], [9.678, 7.114, 7.555], [9.416, 5.155, 10.1], [4.716, 0.578, 11.486], [9.866, 4.404, 7.715], [3.279, 8.34, 9.486], [10.043, 1.586, 11.839], [4.779, 7.23, 7.388], [6.358, 0.833, 6.535], [8.902, 1.45, 10.787], [8.28, 4.0, 5.706], [10.03, 7.358, 5.992], [0.396, 3.266, 5.607], [7.738, 0.859, 7.434], [6.229, 3.894, 10.528], [0.888, 8.255, 5.866], [6.811, 3.658, 6.297], [1.761, 3.539, 11.152], [6.27, 9.422, 10.251], [4.859, 0.7, 7.251], [9.842, 3.856, 9.255], [6.9, 7.935, 13.688], [7.923, 3.677, 12.723], [3.263, 0.778, 7.686], [5.835, 3.143, 9.157], [2.76, 2.32, 11.4], [3.914, 7.117, 8.732], [10.159, 9.804, 7.569], [6.13, 0.444, 10.601], [6.037, 6.415, 6.746], [4.265, 3.652, 8.713], [0.604, 5.028, 14.85], [5.836, 1.564, 9.429], [0.808, 3.43, 9.85], [8.812, 6.334, 10.971], [0.844, 1.93, 6.412], [7.196, 6.24, 7.905], [6.655, 10.052, 5.554], [10.175, 5.834, 5.425], [2.138, 10.382, 11.468], [2.804, 4.74, 10.829], [2.39, 1.992, 6.975], [1.122, 3.895, 12.612], [3.268, 0.904, 10.891], [7.415, 8.677, 5.948], [5.448, 4.741, 12.867], [8.795, 2.697, 9.685], [3.062, 0.808, 9.283], [9.21, 0.554, 8.081], [8.287, 7.394, 8.323], [1.74, 9.717, 12.907], [6.299, 2.237, 5.691], [8.869, 8.301, 5.304], [6.798, 4.448, 11.967], [10.222, 1.77, 7.612], [5.212, 3.29, 15.302], [7.433, 1.066, 11.372], [4.829, 4.597, 14.362], [7.6, 8.695, 7.591], [9.271, 0.238, 9.661], [2.43, 9.941, 7.215], [1.705, 5.002, 13.693], [5.704, 2.662, 17.705], [2.769, 10.467, 15.816], [6.101, 5.3, 20.058], [6.119, 8.948, 23.684], [4.358, 6.306, 19.55], [0.416, 2.931, 18.601], [2.621, 8.951, 23.686], [0.368, 5.544, 17.592], [9.816, 0.197, 19.992], [10.455, 6.646, 15.966], [8.936, 8.119, 19.24], [4.366, 6.545, 21.682], [4.246, 5.074, 17.905], [8.695, 2.897, 16.614], [4.364, 2.547, 23.258], [9.617, 6.509, 23.643], [0.868, 9.27, 21.873], [2.618, 3.696, 23.696], [0.77, 10.447, 13.934], [6.115, 1.254, 23.629], [2.57, 5.326, 19.931], [2.618, 10.385, 22.153], [0.86, 1.3, 21.673], [6.12, 10.386, 22.156], [4.364, 1.295, 21.673], [1.683, 6.432, 12.907], [9.619, 10.389, 22.159], [9.619, 8.953, 23.691], [0.778, 10.374, 17.929], [4.369, 9.268, 21.867], [7.868, 1.298, 21.677], [4.369, 7.801, 23.263], [2.281, 3.892, 18.36], [9.276, 4.109, 18.371], [0.865, 2.547, 23.263], [4.315, 1.604, 16.412], [6.112, 3.696, 23.686], [1.178, 1.172, 19.56], [9.319, 9.779, 18.294], [7.62, 6.636, 19.582], [7.87, 7.802, 23.264], [8.058, 2.934, 19.363], [6.116, 5.136, 22.162], [2.616, 5.137, 22.169], [4.434, 9.523, 19.327], [3.193, 9.451, 13.626], [0.868, 7.804, 23.268], [9.616, 1.257, 23.634], [6.142, 10.473, 20.052], [2.661, 10.336, 20.033], [4.775, 0.227, 17.827], [9.618, 5.139, 22.17], [7.871, 6.548, 21.681], [0.793, 9.827, 15.884], [9.358, 5.394, 19.936], [8.0, 0.766, 17.627], [7.868, 4.021, 21.876], [7.872, 9.27, 21.871], [3.288, 7.896, 18.969], [2.618, 6.508, 23.639], [7.621, 5.43, 17.782], [2.614, 1.254, 23.624], [0.867, 4.023, 21.881], [6.121, 6.506, 23.634], [5.915, 4.578, 16.975], [2.718, 2.487, 19.545], [4.363, 4.019, 21.871], [7.866, 2.55, 23.263], [9.615, 3.698, 23.695], [6.747, 1.591, 19.03], [2.814, 2.791, 16.79], [0.864, 6.55, 21.685], [0.653, 7.157, 12.437], [8.654, 6.652, 14.96], [9.812, 8.54, 16.749], [8.817, 1.553, 16.678], [5.355, 7.888, 11.732], [9.666, 2.643, 13.893], [7.74, 7.291, 14.335], [5.492, 5.699, 15.363], [0.899, 7.24, 19.451], [1.019, 9.03, 9.726], [3.213, 4.699, 14.161], [4.701, 0.524, 14.717], [0.9, 8.482, 12.197], [7.351, 6.005, 11.572], [5.869, 7.801, 19.297], [3.592, 10.272, 14.703], [9.672, 0.799, 15.956], [1.304, 7.93, 15.403]]}, "structure_after_r2SCAN": {"cell_angstrom": [10.5, 10.5, 29.0], "elements": "Si O O Si O O Si O O O O O O O O O O O Si Si O Si O O O O Si Si O O Si O O Si Si O Si O Si Si O O O O Si Si O O O O O O O Si Si O O O Si Si Si O O Si O O O Si O O O Si O O O O Hf O O O O Hf O O O O Hf O O O O O O Hf O Hf O O Hf O O O O Hf Hf Hf Hf Hf O Hf Hf Hf Hf O Hf Hf Hf O Hf O O O O Hf O Hf O O O O O O O O O O Hf O O Hf O Hf O O B O O B Sr Sr B O Sr Sr O O O O O B O O", "tags": "001001101000110110010000100110111011001001111000011011011100100101110101111211211112112222121222212212221121211121221122111221112212122211222112111111111111111111", "positions_angstrom": [[9.808, 4.388, 6.1], [6.827, 3.411, 7.894], [9.633, 6.783, 12.268], [0.954, 9.727, 6.547], [6.502, 7.398, 5.551], [4.773, 6.162, 9.837], [3.68, 4.944, 9.502], [2.878, 5.903, 8.456], [8.631, 7.551, 9.893], [0.759, 0.532, 5.562], [5.803, 4.938, 6.103], [9.678, 7.114, 7.555], [9.454, 5.189, 10.173], [4.658, 0.527, 11.457], [9.866, 4.404, 7.715], [3.293, 8.342, 9.504], [10.016, 1.628, 11.795], [4.779, 7.23, 7.388], [6.358, 0.833, 6.535], [8.86, 1.483, 10.768], [8.28, 4.0, 5.706], [10.03, 7.358, 5.992], [0.396, 3.266, 5.607], [7.738, 0.859, 7.434], [6.181, 3.876, 10.527], [0.888, 8.255, 5.866], [6.811, 3.658, 6.297], [1.724, 3.53, 11.11], [6.252, 9.414, 10.247], [4.859, 0.7, 7.251], [9.826, 3.895, 9.272], [6.332, 7.865, 13.741], [7.885, 3.686, 12.688], [3.263, 0.778, 7.686], [5.824, 3.134, 9.153], [2.706, 2.305, 11.415], [3.914, 7.117, 8.732], [10.159, 9.804, 7.569], [6.097, 0.435, 10.588], [6.037, 6.415, 6.746], [4.265, 3.652, 8.713], [0.377, 5.096, 14.666], [5.815, 1.554, 9.416], [0.808, 3.424, 9.781], [8.71, 6.334, 11.02], [0.844, 1.93, 6.412], [7.196, 6.24, 7.905], [6.655, 10.052, 5.554], [10.175, 5.834, 5.425], [2.038, 10.378, 11.401], [2.8, 4.712, 10.81], [2.39, 1.992, 6.975], [0.991, 3.945, 12.492], [3.203, 0.891, 10.888], [7.415, 8.677, 5.948], [5.353, 4.636, 12.868], [8.761, 2.74, 9.673], [3.059, 0.824, 9.274], [9.21, 0.554, 8.081], [8.287, 7.394, 8.323], [1.468, 9.787, 12.83], [6.299, 2.237, 5.691], [8.869, 8.301, 5.304], [6.718, 4.438, 11.976], [10.222, 1.77, 7.612], [4.757, 3.261, 15.272], [7.395, 1.075, 11.354], [4.589, 4.576, 14.297], [7.6, 8.695, 7.591], [9.243, 0.257, 9.657], [2.43, 9.941, 7.215], [1.507, 5.111, 13.532], [5.141, 2.586, 17.667], [2.34, 10.187, 15.786], [5.418, 5.155, 19.781], [5.447, 8.814, 23.489], [3.665, 6.219, 19.369], [-0.162, 2.881, 18.5], [1.949, 8.816, 23.491], [-0.15, 5.368, 17.353], [9.192, 0.006, 19.768], [9.97, 6.581, 15.755], [8.129, 8.052, 18.869], [3.694, 6.411, 21.487], [3.543, 5.034, 17.677], [8.34, 2.656, 16.4], [3.692, 2.413, 23.063], [8.945, 6.375, 23.448], [0.195, 9.135, 21.678], [1.945, 3.561, 23.5], [0.574, 10.644, 13.832], [5.443, 1.12, 23.434], [1.903, 5.193, 19.736], [1.946, 10.25, 21.957], [0.188, 1.165, 21.478], [5.447, 10.251, 21.961], [3.691, 1.16, 21.477], [1.495, 6.528, 12.717], [8.947, 10.255, 21.964], [8.947, 8.818, 23.496], [0.234, 10.537, 17.683], [3.696, 9.133, 21.672], [7.196, 1.164, 21.482], [3.697, 7.667, 23.067], [1.653, 3.833, 18.107], [8.709, 4.019, 18.199], [0.193, 2.413, 23.068], [3.776, 1.589, 16.354], [5.44, 3.562, 23.49], [0.604, 1.13, 19.381], [8.812, 9.695, 18.059], [6.955, 6.536, 19.401], [7.198, 7.667, 23.068], [7.534, 2.792, 19.153], [5.444, 5.001, 21.967], [1.944, 5.002, 21.973], [3.79, 9.421, 19.168], [2.859, 9.338, 13.576], [0.196, 7.669, 23.073], [8.944, 1.122, 23.438], [5.514, 10.321, 19.889], [2.011, 10.222, 19.85], [4.191, 0.165, 17.717], [8.946, 5.005, 21.974], [7.199, 6.413, 21.486], [0.349, 9.773, 15.722], [8.741, 5.318, 19.746], [7.403, 0.639, 17.452], [7.196, 3.887, 21.681], [7.2, 9.136, 21.675], [2.611, 7.799, 18.759], [1.946, 6.374, 23.444], [7.078, 5.315, 17.639], [1.941, 1.12, 23.429], [0.195, 3.888, 21.686], [5.449, 6.371, 23.438], [5.322, 4.513, 17.004], [2.184, 2.368, 19.211], [3.691, 3.884, 21.676], [7.194, 2.415, 23.068], [8.943, 3.564, 23.5], [6.202, 1.442, 18.929], [2.194, 2.713, 16.496], [0.192, 6.416, 21.49], [0.386, 7.297, 12.519], [8.069, 6.626, 15.06], [9.899, 8.271, 16.962], [8.254, 1.317, 16.482], [5.021, 8.03, 11.681], [9.591, 2.593, 13.904], [7.123, 7.202, 14.419], [5.209, 5.653, 15.339], [0.218, 7.115, 19.258], [0.972, 8.939, 9.693], [3.015, 4.828, 13.985], [4.215, 0.49, 14.693], [0.604, 8.596, 12.09], [7.23, 5.992, 11.548], [5.189, 7.678, 19.14], [3.188, 10.137, 14.692], [9.006, 0.393, 15.774], [0.399, 7.994, 14.7]]}, "run_times": ["melt and quench of 2 cells with the learned potential PET-MAD, 64 runs (162 atoms): 2,868 to 6,389 s each on 4 vCPUs (AMD EPYC).", "r²SCAN relaxation, 128 runs (162 atoms): 114 to 1,656 s each on 16 vCPUs (AMD EPYC, Intel Xeon).", "HSE06 single point, 4 runs (162 atoms): 556 to 766 s each on 16 vCPUs (AMD EPYC, Intel Xeon)."]}